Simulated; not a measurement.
{"formula": "La2IrGa2", "space_group": "C2/m", "property": "Mössbauer parameters", "of": {"nucleus": "193Ir"}, "method": {"name": "r²SCAN", "program": "dft", "known_error": "These runs use's own PAW data, which differ from the ground state's."}, "notes": ["Spin–orbit coupling is left out, which can move the gradients at and beside Ir. In our tests it moved some heavy elements' by next to nothing, and Bi's in Bi₂Se₃ by over half."], "structure": {"cell": {"a": 11.802, "b": 3.986, "c": 11.946, "beta": 117.57}, "sites": [["La", "4i", 0.093, 0, 0.3823], ["La", "4i", 0.2804, 0, 0.8591], ["Ir", "4i", 0.4304, 0, 0.1966], ["Ga", "4i", 0.0297, 0, 0.9128], ["Ga", "4i", 0.38, 0, 0.3882]], "relaxed_in": "r²SCAN", "starting_structure": "a calculated one from the Alexandria database"}, "values": {"sites": {"Ir": {"isomer_shift_mm_per_s": 1.61, "quadrupole_splitting_mm_per_s": -6.11, "Vzz_1e21_V_per_m2": -36.9, "asymmetry": 0.68, "Vzz_axis": "towards a neighbouring Ga"}}}, "ground_state": {"method": "r²SCAN", "program": "dft", "energy_above_hull_meV_per_atom": 52, "magnetic_order": "none"}, "notes_on_the_results": {"notes": ["The parameters are for atoms at rest. Velocities are for the γ ray of 73 keV. The splitting has the sign of eQVzz, for the ground level's tabulated quadrupole moment Q of +751 mb (Stone, IAEA, INDC(NDS)-0833, 2021).", "By Löwdin's projections in the DFT code, Ir's d orbitals hold 8.07 electrons, and dxy + dx²−y² − (dxz + dyz)/2 − dz² is +0.07, with z along the axis of Vzz. These counts move charge from anions to cations, so they compare only between sites with like neighbours, and to about 0.03 electron. A positive imbalance makes Vzz more positive, but uneven p orbitals, which aren't counted, often outweigh it.", "The isomer shift is against Ir metal, from the density at the nucleus by a straight line that is fitted to the measured shifts of 7 sites. So few sites make the known error itself unsure, and five of them are complex ions, which we calculated in salts of our own choice."]}, "run_times": {"this_property": ["r²SCAN single point with electric field gradients (10 atoms, 1,715 k-points): 50 s on 16 vCPUs (Intel Xeon).", "r²SCAN single point with electric field gradients on a coarser k-mesh as a check (10 atoms, 972 k-points): 1.9 min on 4 vCPUs (Intel Xeon).", "r²SCAN single point (10 atoms, 432 k-points): 13 s on 16 vCPUs (AMD EPYC).", "Together these used 24 vCPU-minutes."]}}